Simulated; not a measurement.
{"formula": "Na3Y2AcS6", "space_group": "C2/m", "property": "relaxed structure and formation energy", "method": {"name": "r²SCAN", "program": "dft", "known_error": "On compounds other than oxides and halides in our tests, it missed measured formation enthalpies by 0.06 eV per atom and volumes by 1.6% on average."}, "notes": ["A learned potential took the relaxation's first steps, and DFT finished it. No distortion of lower symmetry was looked for, except any that an order of spins or orbitals brings, so the crystal may be unstable against one.", "The values with spin–orbit coupling rest on a further run, with no atom moved. All the others leave it out.", "The hull is built from a list of measured and predicted phases of these elements, in the same method. Most of those were relaxed by a learned potential and then loosely by DFT, which in a few left the potential's cell as it was.", "In our tests the cohesive energies of 22 transition metals missed by 0.4 eV per atom on average, and a compound carries its elements' errors in proportion.", "A label such as Na1 counts that element's sites, in the structure's order.", "The formation energy is relative to bcc Na, hcp Y (ferromagnetic in r²SCAN, unlike the real metal; the moments lower that metal by about 40 meV per Y atom), fcc Ac and orthorhombic S₈.", "Our list of phases has no other structure of this formula, so none was compared.", "Actinium has no stable isotope, so this crystal is radioactive.", "The gap in r²SCAN is typically 20 to 30% too narrow, by our tests."], "values": {"formation_energy_eV_per_atom": -2.115, "energy_above_hull_meV_per_atom": 20, "cohesive_energy_eV_per_atom": 4.84, "band_gap_eV": 2.9, "gap_is_direct": false, "least_direct_gap_eV": 3.11, "density_g_per_cm3": 3.79, "volume_Å3_per_atom": 24.3, "magnetic_order": "none", "formation_energy_with_spin_orbit_eV_per_atom": -2.115, "band_gap_with_spin_orbit_eV": 2.88, "least_direct_gap_with_spin_orbit_eV": 3.08, "dimensions_of_bonding": 3, "is_polar": false, "nearest_neighbours_Å": {"Y–S": 2.77, "Na–S": 2.85, "Ac–S": 2.95}, "neighbours": {"Na1": "6 S (2 at 2.85 and 4 at 3.03 Å) [NaS₆ octahedron, angles 86 to 94°]", "Na2": "6 S (2 at 2.85, 2 at 3.02 and 2 at 3.03 Å) [NaS₆ octahedron, angles 85 to 95°]", "Y": "6 S (4 at 2.77 and 2 at 2.78 Å) [YS₆ octahedron, angles 84 to 92°]", "Ac": "6 S (4 at 2.95 and 2 at 2.96 Å) [AcS₆ octahedron, angles 85 to 95°]", "S1": "2 Y at 2.78 Å, 3 Na (1 at 2.85 and 2 at 3.02 Å) and 1 Ac at 2.96 Å", "S2": "2 Y at 2.77 Å, 3 Na (1 at 2.85 and 2 at 3.03 Å) and 1 Ac at 2.95 Å"}, "lowest_mixture_of_other_formulas": [{"formula": "NaYS2", "space_group": "R-3m", "share_of_atoms": 0.667, "formation_energy_eV_per_atom": -2.146, "structure_is_from": "the Materials Project"}, {"formula": "NaAcS2", "space_group": "I4_1/amd", "share_of_atoms": 0.333, "formation_energy_eV_per_atom": -2.113, "structure_is_by_analogy": true}], "energy_above_that_mixture_meV_per_atom": 20}, "structure": {"cell": {"a": 7.116, "b": 12.334, "c": 7.059, "beta": 109.74}, "sites": [["Na", "2a", 0, 0, 0], ["Na", "4g", 0, 0.3328, 0], ["Y", "4h", 0, 0.1669, 0.5], ["Ac", "2d", 0, 0.5, 0.5], ["S", "4i", 0.225, 0, 0.7343], ["S", "8j", 0.2459, 0.1766, 0.2688]], "relaxed_in": "r²SCAN", "before_relaxation": {"source": "a calculated one from the Alexandria database", "space_group": "C2/m", "cell": {"a": 7.134, "b": 12.366, "c": 7.112, "beta": 109.59}, "sites": [["Na", "2a", 0, 0, 0], ["Na", "4g", 0, 0.3323, 0], ["Y", "4h", 0, 0.1668, 0.5], ["Ac", "2d", 0, 0.5, 0.5], ["S", "4i", 0.225, 0, 0.7325], ["S", "8j", 0.247, 0.1762, 0.2704]]}}, "notes_on_the_results": {"notes": ["Through its 6 S, each Na shares edges with 6 Na, 4 Y and 2 Ac, and corners with 4 Y and 2 Ac. Through its 6 S, Y shares edges with 6 Na, 3 Y and 3 Ac, and corners with 6 Na. Through its 6 S, Ac shares edges with 6 Na and 6 Y, and corners with 6 Na.", "No moments survive from a start with parallel spins.", "The band gap is indirect, from a point near k = (0, 0.38, 0) to the zone-boundary point k = (0, 1, 0). The least direct gap lies at the zone-boundary point k = (0.5, 0.5, −0.5). Here k is in the reciprocal axes of the conventional cell."]}, "run_times": {"relaxation_and_ground_state": ["The learned potential PET-MAD, first guess at the structure, which DFT may not use (12 atoms): 11 s on 4 vCPUs (AMD EPYC).", "r²SCAN single point, 3 runs (12 atoms): from 16 s (3×3×3 k-mesh) to 45 s (135 k-points) on 4 vCPUs (Intel Xeon), summing to 90 s.", "r²SCAN relaxation (12 atoms, 36 k-points, 5 steps): 36 s on 4 vCPUs (Intel Xeon).", "r²SCAN single point with band energies (12 atoms, 36 k-points, bands at 66 k-points): 15 s on 16 vCPUs (Intel Xeon).", "r²SCAN single point with band energies (12 atoms, 36 k-points, bands at 20 k-points): 12 s on 4 vCPUs (Intel Xeon).", "r²SCAN+SOC single point with band energies (12 atoms, 3×3×3 k-mesh, bands at 12 k-points): 49 s on 16 vCPUs (Intel Xeon).", "Together these used 27 vCPU-minutes."]}}